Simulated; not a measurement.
{"formula": "AgZnVO4", "space_group": "I-4", "property": "point defect", "of": {"defect": "Ag on Zn's site"}, "method": {"name": "r²SCAN supercell at one k-point, searched from several starting structures in PBEsol, corrected for its size, and set against HSE06's band edges", "program": "VASP 6.6.1, with our DFT code for the band edges and the permittivity, and pydefect 0.10.1 for the correction", "known_error": "This sort of defect wasn't checked systematically, but donors' levels deeper than 0.1 eV were 0.4 eV from measured ones on average, and anion vacancies' 0.6 eV, and localised holes were up to 0.8 eV too deep; formation energies were 0.5 eV off for Schottky and Frenkel pairs, nearly all in halides, and a like calculation of neutral oxygen vacancies was 0.8 eV off."}, "notes": ["Charges from +1 to −3 were calculated, in a supercell of 56 atoms whose images lie 10.2 Å apart. There, at one mean-value k-point, away from Γ, VASP relaxed 16 defect structures with PBEsol, and then, with r²SCAN, the best at each charge that the defect held. A relaxation stops, often at its first step in the second functional, once it is predicted to gain under 4 meV more in the first or 8 meV in the second, and that gain is counted. One that runs out of steps may have up to 50 meV left. The size correction (after Kumagai and Oba) uses a static permittivity of 7.2 to 9.7 by axis.", "Where Ag has a partly filled d or f shell, its levels are less sure, since r²SCAN misplaces such a shell.", "Only the nearest neighbours are listed, so longer bonds may be left out. In such a compound of V, HSE06's gap may be too wide as well as too narrow, and the levels' depths err with it. The edges' error also passes into the formation energies of charged states, and of those with a shallow or localised carrier.", "The remaining notes are on the crystal's structure and ground state.", "r²SCAN puts Cu's and Ag's filled d levels too high, so such a compound's gap is typically 0.8 to 1.5 eV too narrow, and can close."], "caution": "Some of these results are doubtful; see the notes after them.", "structure": {"cell": {"a": 5.113, "c": 8.162}, "sites": [["Ag", "2a", 0, 0, 0], ["Zn", "2b", 0, 0, 0.5], ["V", "2c", 0, 0.5, 0.25], ["O", "8g", 0.1582, 0.2746, 0.3704]], "relaxed_in": "r²SCAN", "starting_structure": "a calculated one from the Alexandria database"}, "values": {"host_band_gap_eV": 3.77, "stable_charges": [0, -1], "further_charges_may_be_stable": true, "transition_levels": [{"charges": "0/-1", "above_valence_band_eV": 1.54, "below_conduction_band_eV": 2.22, "kind": "hole localised at the defect"}], "formation_energy_with_fermi_level_at_valence_band_top_eV": {"0": 1.17, "-1": 2.71}, "formation_energy_with_fermi_level_in_mid_gap_eV": 0.83, "growth_for_these_energies": {"chemical_potentials_from_elements_at_0_K_eV": {"Ag": 0.0, "Zn": -2.58}, "in_equilibrium_with": ["the phases into which the crystal would decompose, in its place", "elemental Ag", "solid Ag₃VO₄ from the Materials Project", "solid Zn₃V₂O₈ from the Materials Project", "solid Zn₂V₂O₇ from the Materials Project"]}, "unpaired_electrons": {"0": 1, "-1": 0}, "capture_of_a_carrier": {"charge_before": 0, "captures": "electron", "zero_phonon_line_eV": 2.22, "relaxation_energy_eV": 0.62, "mean_phonon_energy_meV": 68, "huang_rhys_factor": null, "classical_barrier_to_nonradiative_capture_eV": 1.04, "emission_peak_if_radiative_eV": 1.6, "emission_width_at_300_K_eV": 0.52}}, "ground_state": {"method": "r²SCAN", "program": "our DFT code", "energy_above_hull_meV_per_atom": 19, "magnetic_order": "none"}, "notes_on_the_results": {"notes": ["Aligned by the mean electrostatic potential, HSE06's valence-band top lies 0.79 eV below r²SCAN's, and its conduction-band bottom 0.55 eV above r²SCAN's, whose gap is 2.43 eV with the supercell's settings. Unless it is said below, a deep level stays put while those edges move, so its depth changes by that edge's shift.", "At the level (0/−1) the hole is localised on a single Ag (one with 4 O neighbours). Its energy is taken from the orbital that it empties, in the distorted cell with that orbital filled, since r²SCAN would spread it out, and moves with the valence-band top from r²SCAN to HSE06. It isn't known whether the defect can turn positive, since no starting structure put a second hole into the first one's distortion.", "At a charge of −1, it has 4 O at 2.22 Å, where Zn had 4 O at 1.94 Å. At a charge of 0 the defect has the localised hole. 56% of its orbital is on one Ag. The Ag's 4 bonds to O, of 2.26 Å, shorten by between 0.08 and 0.12 Å.", "By these energies the crystal can't form from O₂ at 1000 K and 1 bar (−1.10 eV for O), so, of the growths that its competing phases allow, the one that needs the least of that gas is taken, whether or not it is the best. These energies put the crystal 19 meV per atom above its competing phases of other formulas, which is within the functional's error, so it is taken as level with them, which narrows the chemical potentials' range or fixes them.", "At a charge of 0 the defect can capture an electron from the conduction-band bottom, which frees 2.22 eV. The atoms then move, by 4.0 amu^½ Å in mass-weighted distance, and give 0.62 eV to phonons, so the emission peaks at 1.60 eV. Of that relaxation, 0.28 eV is the correction for the cell's size, mostly for the ions' polarisation beyond it. The motion and its forces are only those within the cell. By the forces that set off that motion, the phonons' mean energy is 68 meV, and so the Huang–Rhys factor is 9.0. That makes the band 0.48 eV wide at half its height in the cold, and 0.52 eV at 300 K. The two states' parabolas cross 1.0 eV up, which is the classical barrier to capture without light. Any error in HSE06's gap passes into these energies. Stiff modes rule the phonons' mean energy, and far softer ones the atoms' motion, so that Huang–Rhys factor can't be trusted. This isn't the light of a transition within Ag's own d or f shells, which wasn't calculated. The electron is taken from its band's edge, though by this method it first traps itself in this crystal, by 0.17 eV, which would lower the zero-phonon line by as much. In our tests in GaN, this method's emission peaks were 0.15 to 0.9 eV too low.", "By this method a hole also traps itself in the perfect crystal, by 0.53 eV, so no more than the rest of its depth binds it to the defect.", "With the Fermi level at the valence-band top, the formation energy is 2.49 eV at a charge of +1. By these runs that charge is never stable, and in a larger cell the defect may not keep it.", "With the Fermi level less than 1.05 eV below the conduction-band bottom its energy is below zero, so it would form until it had pushed the Fermi level back. The supercell's shape and volume were held, and the strain around this Ag reaches its images, so the formation energies may be too high or too low."]}, "run_times": {"this_property": ["Our DFT code, r²SCAN single point (7 atoms, 5×5×5 k-mesh): 8 s on 4 vCPUs (Intel Xeon).", "Our DFT code, HSE06 single point with band energies (7 atoms, 5×5×5 k-mesh, bands at 3 k-points): 27 s on 16 vCPUs (AMD EPYC).", "Our DFT code, r²SCAN single point with band energies (7 atoms, 6×6×6 k-mesh, bands at 4 k-points): 11 s on 4 vCPUs (Intel Xeon).", "Our DFT code, r²SCAN DFPT Γ-point phonons, permittivity and Born charges with their ground state (7 atoms, 128 k-points, further k-points of its own for the field's response): 17 s on 16 vCPUs (AMD EPYC).", "pydefect, finite-size charge corrections, 20 runs: 2 to 4 s each on 4 vCPUs, summing to 52 s.", "Its runs, timed or not, include those on the perfect crystal, and any on an element, but not those behind its hull of competing phases."]}}